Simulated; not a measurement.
{"formula": "C4H8Cl2CuN2O4", "space_group": "C2/c", "property": "effective masses", "method": {"name": "r²SCAN+rVV10 without spin–orbit coupling or phonons, as the bare bands' conductivity masses, averaged over each edge's carriers at 300 K", "program": "The DFT code and BoltzTraP2 26.3.1"}, "notes": ["A carrier's mass is the harmonic mean over directions.", "The distance to the next band is the least at one k-point, among the states within 0.1 eV of the edge.", "The moments are held in their order, which a real crystal may have lost at 300 K. Another order, even of nearly the same energy, can halve or double a heavy mass.", "Values are capped at 50 mₑ. A heavier mass is only rough, and the interpolation's noise can make it far too light.", "The remaining notes are on the crystal's structure and ground state.", "Without a U, the gap in r²SCAN+rVV10 of a compound with moments on an open d shell can be several times too narrow.", "r²SCAN+rVV10 can choose the wrong magnetic order, or give one to a crystal that really has none."], "caution": "Some of these results are doubtful; see the notes after them.", "structure": {"cell": {"a": 16.92, "b": 5.515, "c": 10.303, "beta": 115.44}, "sites": [["N", "8f", 0.0873, 0.0371, 0.5411], ["H", "8f", 0.0527, 0.3419, 0.409], ["H", "8f", 0.1092, 0.275, 0.1656], ["H", "8f", 0.2053, 0.3689, 0.6022], ["H", "8f", 0.2304, 0.0328, 0.766], ["Cu", "4c", 0.25, 0.25, 0], ["C", "8f", 0.0277, 0.191, 0.448], ["C", "8f", 0.0597, 0.1539, 0.0928], ["O", "8f", 0.1708, 0.0718, 0.5813], ["O", "8f", 0.2282, 0.4656, 0.1316], ["Cl", "8f", 0.1193, 0.3549, 0.823]], "relaxed_in": "r²SCAN+rVV10", "starting_structure": "a measured one from the Crystallography Open Database"}, "values": {"electron_mass_mₑ": "over 50", "electron_masses_by_direction_mₑ": {"along c": 32, "along b": "over 50", "normal to the bc plane": "over 50"}, "electron_density_of_states_mass_mₑ": 14, "effective_density_of_conduction_states_at_300_K_per_cm3": 1.3e+21, "distance_to_the_next_conduction_band_of_its_spin_eV": 0.0, "hole_mass_mₑ": 4.2, "hole_masses_by_direction_mₑ": {"at 4° from the normal to the bc plane": 1.8, "at 4° from c": 8.4, "along b": 19}, "hole_density_of_states_mass_mₑ": 5.8, "effective_density_of_valence_states_at_300_K_per_cm3": 3.5e+20, "distance_to_the_next_valence_band_of_its_spin_eV": 0.0}, "ground_state": {"method": "r²SCAN+rVV10", "program": "dft", "energy_above_hull_meV_per_atom": 338, "magnetic_order": "antiferromagnetic"}, "notes_on_the_results": {"notes": ["Electrons: 32.5 mₑ along c, 52 along b and 200 normal to the bc plane, with a harmonic mean of 55. Their density-of-states mass, with all bands and valleys, is 13.6 mₑ. At the edge's own wavevector, the next band of its spin lies 0.06 eV higher. Among the states within 0.1 eV of the edge, that vertical distance falls to zero.", "HSE06 puts a band edge in another valley, so the masses may differ from these.", "The gap of these bands, 1.61 eV, is well under HSE06's, 3.18, but HSE06 can overstate the gaps of such compounds, so either may be the nearer.", "The magnetic cell is twice as large as the crystal's primitive cell. That folds the bands, so the next band can be the same one, brought from another wavevector."], "on_the_method": {"known_error": "We have no test on magnets or on crystals of molecules or on bands as narrow as its electrons' and holes', whose masses depend strongly on the functional, and whose real carriers often hop as small polarons."}}, "run_times": {"this_property": ["r²SCAN+rVV10 single point with band energies, 7 runs (84 atoms, 60 k-points, spin-polarised): from 35 s (bands at 24 k-points) to 12 min (bands at 160 k-points) on 16 vCPUs, summing to 33 min.", "BoltzTraP2, band interpolation and Boltzmann transport (84 atoms, 20 bands, 380 irreducible k-points): 5 s on 4 vCPUs (AMD EPYC).", "Together these used 8.8 vCPU-hours."]}}